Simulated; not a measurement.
{"formula": "CaMg30TiO32", "space_group": "P4/mmm", "property": "magnetic ground state among collinear orders", "method": {"name": "r²SCAN+U (U = 1.4 eV on Ti)", "program": "dft", "known_error": "On oxides and halides with a U in our tests, it told rightly whether a magnet has a net moment or is an antiferromagnet in 158 of 184, missed measured ordered moments by 0.3 μB on average, and gave an order to 10 of 11 that really have none. Its competing phases and elements may have used any of our builds. Put on one zero, their energies agreed within 0.13 meV per atom in nine of ten, but about one magnetic run in fifty ended in another state."}, "notes": ["The moments are spins alone, and a site's is that within a sphere whose radius is about 0.4 of its atom's shortest bond.", "In our tests on oxides, the gap in r²SCAN with a U missed measured ones by 0.5 eV on average, and was about as often too wide as too narrow."], "caution": "Some of these results are doubtful; see the notes after them.", "values": {"magnetic_order": "ferromagnetic", "kind_of_order_is_decided_in_this_method": false, "net_moment_μB_per_formula_unit": 2.0, "magnetisation_T": 0.038, "site_moments_μB": {"Ti": 1.33}}, "structure": {"cell": {"a": 8.468, "c": 8.489}, "sites": [["Ca", "1a", 0, 0, 0], ["Mg", "1b", 0, 0, 0.5], ["Mg", "1d", 0.5, 0.5, 0.5], ["Mg", "2e", 0, 0.5, 0.5], ["Mg", "2f", 0, 0.5, 0], ["Mg", "4j", 0.2509, 0.2509, 0], ["Mg", "4k", 0.2503, 0.2503, 0.5], ["Mg", "8s", 0.2532, 0, 0.2535], ["Mg", "8t", 0.2502, 0.5, 0.2517], ["Ti", "1c", 0.5, 0.5, 0], ["O", "2g", 0, 0, 0.2625], ["O", "2h", 0.5, 0.5, 0.261], ["O", "4i", 0, 0.5, 0.2527], ["O", "4l", 0.2621, 0, 0], ["O", "4m", 0.2517, 0, 0.5], ["O", "4n", 0.2469, 0.5, 0], ["O", "4o", 0.2488, 0.5, 0.5], ["O", "8r", 0.2499, 0.2499, 0.2496]], "relaxed_in": "r²SCAN+U (U = 1.4 eV on Ti)", "starting_structure": "a calculated one from the Materials Project"}, "ground_state": {"method": "r²SCAN+U", "program": "dft", "energy_above_hull_meV_per_atom": 32}, "notes_on_the_results": {"notes": ["The lowest calculated mixture of competing phases rests on the fitted energy of Ti, with which that metal's compounds are usually off by 0.1 eV for each of its atoms, and seldom by over 0.3. Alloys and other metal-rich compounds of Ti are left out in r²SCAN+U, and one of them might lower the mixture.", "The magnetic order is undecided, since the lowest states are too close to rank with confidence. One of them has opposed spins and no net moment, and the values are for another. The spins lie 8.5 Å or more apart and hardly couple, so they would be paramagnetic at all but the lowest temperatures.", "This is the lowest state found from seven collinear starts. With the full k-points, and relaxed only where that promised a gain, the best other state, in which the share of Ti–Ti pairs that are opposed is all at 8.47 Å and none at 8.49 Å, lies within 0.1 meV per Ti of it.", "The electrons with a U may settle in several states, and this is the lowest that a search found in this cell."]}}